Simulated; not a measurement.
{"formula": "Y6GeS5", "space_group": "C2/m", "property": "plasma frequency and Fermi velocity", "method": {"name": "r²SCAN", "program": "The DFT code and BoltzTraP2 26.3.1", "known_error": "In our tests on 28 metals, its plasma frequencies missed the measured ones by 13% in the median and were mostly too high, most of all in the magnets Fe and FeSn, at 1.7 and 2.6 times the measured."}, "notes": ["BoltzTraP2 interpolated the bands from 16422 irreducible k-points. The sums over the Fermi surface are at 300 K, without spin–orbit coupling. The plasma frequency is Drude's, unscreened. All electrons are taken to have one mean free path λ, which isn't calculated. Correlations that make electrons heavier are left out."], "structure": {"cell": {"a": 6.857, "b": 11.875, "c": 6.851, "beta": 109.46}, "sites": [["Y", "4i", 0.2491, 0, 0.7506], ["Y", "8j", 0.2491, 0.166, 0.2495], ["Ge", "2a", 0, 0, 0], ["S", "2d", 0, 0.5, 0.5], ["S", "4g", 0, 0.3331, 0], ["S", "4h", 0, 0.1671, 0.5]], "relaxed_in": "r²SCAN", "starting_structure": "a calculated one from the Alexandria database"}, "values": {"plasma_frequency_eV": 5.01, "rms_fermi_velocity_1e5_m_per_s": 7.55, "resistivity_times_mean_free_path_1e-16_ohm_m2": 15.4, "lowest_plasma_frequency_eV": 4.89, "highest_plasma_frequency_eV": 5.18, "resistivity_times_mean_free_path_along_best_axis_1e-16_ohm_m2": 14.7, "resistivity_times_mean_free_path_along_worst_axis_1e-16_ohm_m2": 16.1}, "ground_state": {"method": "r²SCAN", "program": "dft", "energy_above_hull_meV_per_atom": 2, "magnetic_order": "none"}, "notes_on_the_results": {"notes": ["The plasma frequency is 5.18 eV at 14° from [101], 4.95 along b and 4.89 at 14° from [10−1], with a root mean square of 5.01. On their own k-mesh, these sums have 0.37 states per eV and atom at the Fermi level.", "The resistivity times λ is 14.7 × 10⁻¹⁶ Ω m² at 20° from the normal to the ab plane, 15.5 along b and 16.1 at 20° from a, with a harmonic mean of 15.4."]}, "run_times": {"this_property": ["r²SCAN single point with band energies, 21 runs (12 atoms, 192 k-points): from 11 s (bands at 94 k-points) to 97 s (bands at 1,825 k-points) on 16 vCPUs (AMD EPYC), summing to 15 min.", "BoltzTraP2, band interpolation and Boltzmann transport, 4 runs (12 atoms, 6 bands): from 5 s (94 irreducible k-points) to 13 s (1,810 irreducible k-points) on 4 vCPUs (AMD EPYC), summing to 31 s.", "BoltzTraP2, band interpolation and Boltzmann transport, 2 runs (12 atoms, 6 bands): 62 s (4,906 irreducible k-points) and 15 min (16,422 irreducible k-points) on 32 vCPUs.", "Together these used 13 vCPU-hours."]}}